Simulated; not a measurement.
{"material": "amorphous Mg₀.₈Si₀.₂O₀.₈₇N₀.₂₂ on 4H-SiC", "family": "amorphous insulators on GaN and silicon carbide", "design": {"channel": "4H-SiC", "host": "Mg", "guest": "Si", "share": 0.2, "nitrogen": 0.2}, "what": "one cell of amorphous Mg₀.₈Si₀.₂O₀.₈₇N₀.₂₂", "formula": "Mg51N14O56Si13", "method": "Quenched from the melt with the learned potential PET-MAD, which also gave the vibrations, and relaxed with its cell in r²SCAN (our DFT code). The gap with vibrations is from one snapshot, so its difference from the gap at rest is noisy. A gap is at Γ. It passes over one filled level for every 20 anions, and up to as many empty ones that are spread over fewer than ten atoms. The optical permittivity is from r²SCAN in VASP.", "check_against_measurements": {"summary": "Barriers for holes were compared with 18 photoemission values from three groups, mostly of simple oxides on GaN. A change of insulator within one group's values was 0.63 eV off, against 1.03 eV for predicting no change, but among the metal oxides alone it was hardly better than predicting no change. Barriers for electrons failed the same check (1.6 eV off, no better than no change), and oxynitrides, the interface's own dipole and the other properties are unchecked.", "properties": {"barrier for holes": {"bar": "missed, with an error in a change of 0.63 eV, where 0.5 was allowed and predicting no change gives 1.03", "least_change_taken_as_resolved": "0.65 eV"}}, "failed": {"barrier for electrons": "an error in a change of 1.63 eV, against a bar of 0.50 and 1.60 for predicting no change"}}, "known_limit": "Against 12 measured cases on GaN and SiC, ten of this method's conduction edges were within about 0.8 eV, as often high as low. MgO's was about 3 eV too low, and that of an oxide of Al and Ti 1.5 eV too high. So a change in the barrier for electrons between insulators was no better than predicting none.", "caveats": ["By our own rule, a cell is partly crystallised if its cations' strongest Bragg peak is over half a perfect crystal's. Glassy ones have 0.15 to 0.4 of it, and some lie between.", "The hybrid's gaps of these glasses can miss those of real films by about 2 eV either way. Silica's is 9.9 eV against a measured 8.9 (Afanas'ev and Stesmans, 2000), and MgO's barriers on GaN are 2.3 eV for holes and 0.1 for electrons, against a measured 1.2 and 2.8 (Supardan and colleagues, 2019)."], "quench_ps": 14.4, "partly_crystallised": false, "density_g_cm3": 2.875, "optical_permittivity_zz": 3.01, "gap_ev": {"r2scan": 3.04, "hse06": 3.884, "dielectric_dependent_pbe0": 5.308, "dielectric_dependent_pbe0_with_vibrations": 5.146}, "cations": {"Mg": {"anions_around": 4.549, "median_bond_angstrom": 2.048}, "Si": {"anions_around": 4.0, "median_bond_angstrom": 1.667}}, "largest_force_left_ev_angstrom": 0.043, "structure_from_learned_potential": {"lattice_angstrom": [[11.628, 0.0, 0.0], [0.0, 11.628, 0.0], [0.0, 0.0, 11.628]], "sites_fractional": [["Mg", 0.3403, 0.258, 0.7061], ["O", 0.6376, 0.3927, 0.2619], ["O", 0.2583, 0.9833, 0.1326], ["Mg", 0.5731, 0.3836, 0.8474], ["N", 0.3164, 0.0415, 0.3485], ["O", 0.0798, 0.3873, 0.4122], ["O", 0.2158, 0.5734, 0.321], ["O", 0.768, 0.5722, 0.3538], ["Mg", 0.927, 0.011, 0.746], ["Mg", 0.9813, 0.9658, 0.3264], ["O", 0.7309, 0.1771, 0.5754], ["Mg", 0.5675, 0.6523, 0.8201], ["Mg", 0.0135, 0.1418, 0.9457], ["Si", 0.5089, 0.2213, 0.0408], ["O", 0.4335, 0.7871, 0.8262], ["O", 0.6663, 0.0514, 0.2551], ["Mg", 0.6902, 0.3156, 0.4912], ["Mg", 0.1388, 0.8947, 0.5503], ["N", 0.5697, 0.9739, 0.4577], ["Si", 0.6817, 0.9578, 0.3618], ["Mg", 0.1498, 0.3412, 0.1063], ["O", 0.3312, 0.1109, 0.8129], ["O", 0.9811, 0.6582, 0.2879], ["Mg", 0.258, 0.6341, 0.1619], ["Mg", 0.2058, 0.0183, 0.7499], ["O", 0.2563, 0.6237, 0.8445], ["O", 0.0254, 0.7215, 0.8333], ["Mg", 0.2371, 0.4079, 0.3603], ["Mg", 0.5848, 0.0034, 0.1014], ["Mg", 0.3059, 0.7375, 0.6743], ["N", 0.4876, 0.0912, 0.9764], ["O", 0.7838, 0.7175, 0.5699], ["O", 0.8657, 0.5471, 0.748], ["O", 0.3765, 0.2174, 0.5392], ["Si", 0.4936, 0.8682, 0.7286], ["Si", 0.2685, 0.5206, 0.7482], ["Mg", 0.9957, 0.2764, 0.3167], ["O", 0.389, 0.6977, 0.072], ["Mg", 0.6942, 0.769, 0.0078], ["O", 0.4016, 0.3838, 0.3715], ["Mg", 0.1892, 0.1235, 0.2227], ["O", 0.9706, 0.322, 0.7], ["O", 0.8207, 0.1209, 0.8339], ["Mg", 0.3166, 0.6826, 0.407], ["Mg", 0.8571, 0.1396, 0.4704], ["O", 0.1442, 0.1726, 0.0494], ["Si", 0.0528, 0.2103, 0.6737], ["Mg", 0.1916, 0.1474, 0.465], ["Mg", 0.0038, 0.7416, 0.1516], ["O", 0.0861, 0.1415, 0.7901], ["O", 0.3146, 0.7994, 0.282], ["O", 0.0122, 0.8598, 0.4518], ["Mg", 0.071, 0.7011, 0.4294], ["Mg", 0.8772, 0.658, 0.9067], ["Mg", 0.3939, 0.3324, 0.2026], ["O", 0.2053, 0.877, 0.8648], ["Mg", 0.015, 0.6233, 0.6958], ["Mg", 0.8679, 0.8689, 0.5328], ["Mg", 0.1246, 0.5966, 0.9605], ["O", 0.2135, 0.7446, 0.5311], ["Mg", 0.5072, 0.8176, 0.5079], ["O", 0.0566, 0.1212, 0.3483], ["O", 0.4506, 0.4989, 0.1633], ["Mg", 0.7153, 0.9755, 0.8463], ["O", 0.06, 0.9036, 0.704], ["Mg", 0.0534, 0.5122, 0.2916], ["N", 0.5015, 0.6604, 0.4207], ["O", 0.6213, 0.5229, 0.7182], ["Mg", 0.7824, 0.6446, 0.1947], ["O", 0.3194, 0.4012, 0.7987], ["O", 0.2208, 0.4905, 0.058], ["Mg", 0.8515, 0.5712, 0.4986], ["Mg", 0.5273, 0.5079, 0.3191], ["O", 0.7523, 0.361, 0.792], ["Mg", 0.1249, 0.9125, 0.0574], ["Mg", 0.0686, 0.4242, 0.5726], ["O", 0.8207, 0.2697, 0.3625], ["N", 0.5832, 0.7743, 0.6593], ["O", 0.7783, 0.4376, 0.5731], ["Si", 0.4945, 0.6043, 0.0694], ["O", 0.0074, 0.5856, 0.5352], ["N", 0.612, 0.6672, 0.1302], ["O", 0.3807, 0.2879, 0.0299], ["O", 0.1594, 0.2627, 0.6023], ["Mg", 0.5099, 0.5538, 0.5817], ["Si", 0.4643, 0.2996, 0.467], ["N", 0.9733, 0.5206, 0.9659], ["O", 0.6846, 0.8239, 0.3159], ["O", 0.357, 0.575, 0.6521], ["O", 0.9138, 0.3028, 0.9786], ["O", 0.5052, 0.2363, 0.7792], ["Mg", 0.6348, 0.4422, 0.0955], ["Mg", 0.2996, 0.127, 0.9936], ["O", 0.8155, 0.9846, 0.4115], ["N", 0.5148, 0.5309, 0.9445], ["Mg", 0.8019, 0.4218, 0.278], ["Mg", 0.4918, 0.0797, 0.3194], ["Mg", 0.9405, 0.4141, 0.837], ["Si", 0.3325, 0.9351, 0.2469], ["O", 0.5053, 0.1944, 0.1818], ["O", 0.7983, 0.4785, 0.1126], ["Mg", 0.7645, 0.2448, 0.9309], ["Mg", 0.6546, 0.0313, 0.6069], ["Si", 0.9233, 0.4269, 0.0634], ["O", 0.3918, 0.8812, 0.6267], ["O", 0.2206, 0.0332, 0.5836], ["O", 0.8542, 0.7386, 0.0668], ["Si", 0.065, 0.8568, 0.8387], ["O", 0.137, 0.5038, 0.7054], ["Si", 0.7268, 0.7845, 0.6961], ["O", 0.5584, 0.2179, 0.405], ["Si", 0.7523, 0.475, 0.7049], ["Si", 0.4762, 0.1079, 0.8304], ["O", 0.2352, 0.2872, 0.2429], ["Mg", 0.6784, 0.6931, 0.4221], ["Mg", 0.3538, 0.4452, 0.9653], ["O", 0.9615, 0.125, 0.6073], ["N", 0.5493, 0.001, 0.7587], ["Mg", 0.6596, 0.2269, 0.2668], ["O", 0.4714, 0.9332, 0.2069], ["N", 0.9937, 0.9501, 0.925], ["Mg", 0.3089, 0.7603, 0.9391], ["O", 0.7115, 0.9388, 0.0135], ["Mg", 0.8187, 0.2292, 0.7009], ["N", 0.6236, 0.2968, 0.0034], ["Mg", 0.8757, 0.911, 0.0504], ["Mg", 0.5192, 0.7705, 0.2446], ["N", 0.7292, 0.7389, 0.8371], ["N", 0.7852, 0.9204, 0.6807], ["N", 0.9919, 0.3887, 0.1854], ["O", 0.5398, 0.3918, 0.5389], ["O", 0.1503, 0.7361, 0.0627], ["O", 0.9959, 0.9134, 0.1712], ["Mg", 0.3788, 0.0265, 0.5221]]}, "structure_after_r2scan": {"lattice_angstrom": [[11.837, -0.038, 0.314], [-0.038, 11.511, 0.04], [0.314, 0.04, 11.44]], "sites_fractional": [["Mg", 0.3622, 0.263, 0.7272], ["O", 0.6513, 0.3984, 0.2924], ["O", 0.2585, 0.9869, 0.1348], ["Mg", 0.581, 0.3897, 0.8597], ["N", 0.3149, 0.0467, 0.3533], ["O", 0.0474, 0.3923, 0.4096], ["O", 0.226, 0.5577, 0.3615], ["O", 0.8017, 0.5884, 0.3391], ["Mg", 0.9142, 0.0097, 0.7394], ["Mg", 0.9767, 0.9581, 0.3166], ["O", 0.733, 0.1806, 0.5729], ["Mg", 0.5697, 0.6524, 0.8251], ["Mg", 0.022, 0.152, 0.9341], ["Si", 0.5104, 0.2241, 0.052], ["O", 0.4243, 0.8031, 0.8453], ["O", 0.6633, 0.0495, 0.2489], ["Mg", 0.6911, 0.3191, 0.4819], ["Mg", 0.1309, 0.8913, 0.5533], ["N", 0.5728, 0.968, 0.4573], ["Si", 0.6826, 0.9531, 0.3555], ["Mg", 0.1467, 0.3413, 0.1033], ["O", 0.3394, 0.1126, 0.8261], ["O", 0.064, 0.6639, 0.2529], ["Mg", 0.2343, 0.6682, 0.1985], ["Mg", 0.2136, 0.0386, 0.7526], ["O", 0.2578, 0.6293, 0.8326], ["O", 0.0314, 0.7202, 0.8329], ["Mg", 0.218, 0.383, 0.3978], ["Mg", 0.5832, 0.9942, 0.1036], ["Mg", 0.2902, 0.7666, 0.7139], ["N", 0.4924, 0.0916, 0.9881], ["O", 0.773, 0.721, 0.562], ["O", 0.867, 0.5442, 0.7418], ["O", 0.3922, 0.2059, 0.5694], ["Si", 0.4905, 0.8724, 0.7372], ["Si", 0.2638, 0.5229, 0.7364], ["Mg", 0.9917, 0.2713, 0.3106], ["O", 0.3871, 0.6867, 0.1076], ["Mg", 0.6969, 0.7663, 0.0028], ["O", 0.3871, 0.3609, 0.3878], ["Mg", 0.1818, 0.1247, 0.2185], ["O", 0.9727, 0.3259, 0.6852], ["O", 0.8159, 0.1224, 0.8313], ["Mg", 0.3194, 0.643, 0.4685], ["Mg", 0.8561, 0.1338, 0.4645], ["O", 0.1465, 0.1692, 0.0449], ["Si", 0.0569, 0.2159, 0.6521], ["Mg", 0.1788, 0.124, 0.4525], ["Mg", 0.0046, 0.7424, 0.1283], ["O", 0.1007, 0.1651, 0.7744], ["O", 0.2757, 0.8075, 0.2995], ["O", 0.0196, 0.857, 0.4411], ["Mg", 0.097, 0.7042, 0.4122], ["Mg", 0.8795, 0.6529, 0.8887], ["Mg", 0.3775, 0.3304, 0.2137], ["O", 0.1972, 0.8783, 0.8124], ["Mg", 0.0618, 0.6648, 0.667], ["Mg", 0.8768, 0.8647, 0.5366], ["Mg", 0.128, 0.6013, 0.9576], ["O", 0.2, 0.7382, 0.5705], ["Mg", 0.5096, 0.8139, 0.5145], ["O", 0.0497, 0.1127, 0.3401], ["O", 0.466, 0.4802, 0.1762], ["Mg", 0.7069, 0.984, 0.8429], ["O", 0.0173, 0.8805, 0.6847], ["Mg", 0.0674, 0.5037, 0.2826], ["N", 0.5064, 0.6559, 0.4257], ["O", 0.6251, 0.5213, 0.7215], ["Mg", 0.774, 0.6361, 0.1753], ["O", 0.3081, 0.4049, 0.7959], ["O", 0.2166, 0.4913, 0.0561], ["Mg", 0.8555, 0.5827, 0.4984], ["Mg", 0.5153, 0.4901, 0.3433], ["O", 0.7476, 0.3577, 0.7892], ["Mg", 0.1246, 0.9265, 0.0497], ["Mg", 0.0429, 0.4421, 0.5671], ["O", 0.8211, 0.2592, 0.3516], ["N", 0.5757, 0.77, 0.6712], ["O", 0.7791, 0.4417, 0.5656], ["Si", 0.4894, 0.5919, 0.0793], ["O", 0.0074, 0.6046, 0.5253], ["N", 0.6115, 0.655, 0.1231], ["O", 0.382, 0.2867, 0.0367], ["O", 0.1536, 0.2638, 0.5578], ["Mg", 0.5197, 0.5575, 0.5917], ["Si", 0.4648, 0.2901, 0.479], ["N", 0.9785, 0.5259, 0.9626], ["O", 0.6816, 0.8215, 0.3004], ["O", 0.3528, 0.5703, 0.6316], ["O", 0.9219, 0.3029, 0.9671], ["O", 0.5112, 0.2432, 0.796], ["Mg", 0.636, 0.4389, 0.1223], ["Mg", 0.3079, 0.1245, 0.0054], ["O", 0.8145, 0.9764, 0.4027], ["N", 0.4948, 0.535, 0.9425], ["Mg", 0.8182, 0.4226, 0.2789], ["Mg", 0.4921, 0.0747, 0.3231], ["Mg", 0.9696, 0.4293, 0.8204], ["Si", 0.3232, 0.9349, 0.2553], ["O", 0.5001, 0.2019, 0.1952], ["O", 0.799, 0.4704, 0.1077], ["Mg", 0.769, 0.2531, 0.9308], ["Mg", 0.6519, 0.0349, 0.6017], ["Si", 0.9266, 0.425, 0.0559], ["O", 0.3946, 0.8862, 0.6346], ["O", 0.2118, 0.0286, 0.5862], ["O", 0.8543, 0.7385, 0.0583], ["Si", 0.0582, 0.859, 0.8207], ["O", 0.1332, 0.5063, 0.6989], ["Si", 0.7195, 0.7854, 0.6939], ["O", 0.5593, 0.2107, 0.4125], ["Si", 0.7555, 0.4738, 0.7038], ["Si", 0.4822, 0.1099, 0.8411], ["O", 0.2169, 0.2891, 0.2502], ["Mg", 0.6845, 0.6905, 0.4095], ["Mg", 0.3472, 0.4415, 0.9615], ["O", 0.9631, 0.1238, 0.6022], ["N", 0.5497, 0.0049, 0.7617], ["Mg", 0.6615, 0.2264, 0.2676], ["O", 0.4615, 0.9203, 0.2137], ["N", 0.0009, 0.9611, 0.9112], ["Mg", 0.3176, 0.7402, 0.9627], ["O", 0.7112, 0.9361, 0.0089], ["Mg", 0.8213, 0.2315, 0.6953], ["N", 0.627, 0.3006, 0.0163], ["Mg", 0.8741, 0.9146, 0.0386], ["Mg", 0.5187, 0.7573, 0.2475], ["N", 0.7298, 0.7315, 0.833], ["N", 0.7744, 0.9237, 0.6765], ["N", 0.9892, 0.387, 0.1788], ["O", 0.5371, 0.3966, 0.5328], ["O", 0.1628, 0.7533, 0.0432], ["O", 0.9896, 0.9132, 0.1572], ["Mg", 0.3729, 0.0292, 0.5305]]}, "run_times": ["r²SCAN and HSE06 on the channel's crystal in our DFT code (8 atoms): 8 s on 16 vCPUs (Intel Xeon).", "melt, quench and vibrations of the glass with PET-MAD, 6 runs (134 atoms): 1,095 to 1,670 s each on 4 vCPUs (Intel Xeon).", "r²SCAN relaxation of the glass in our DFT code, 6 runs (134 atoms): 159 to 777 s each on 16 vCPUs (AMD EPYC, Intel Xeon).", "levels of the glass in our DFT code, once with HSE06 and twice with dielectric-dependent PBE0, 6 runs (134 atoms): 255 to 763 s each on 16 vCPUs (AMD EPYC, Intel Xeon).", "melt and quench of the insulator on the channel with PET-MAD, 10 runs (304 atoms): 1,289 to 2,109 s each on 16 vCPUs (AMD EPYC).", "r²SCAN relaxation of the stack in our DFT code, 10 runs (400 atoms): 158 to 415 s each on 16 vCPUs (AMD EPYC, Intel Xeon)."]}